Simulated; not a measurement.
{"formula": "Ag2GeO3", "space_group": "P2_12_12_1", "property": "point defect", "of": {"defect": "Al on Ge's site"}, "method": {"name": "r²SCAN supercell at one k-point, searched from several starting structures in PBEsol, relaxed in VASP, given its energies by single points in our DFT code, corrected for its size, and set against HSE06's band edges", "program": "VASP 6.6.1 for the supercells' structures, with our DFT code for their energies, our DFT code for the band edges and the permittivity, and pydefect 0.10.1 for the correction", "known_error": "Twenty-four acceptors' levels were 0.26 eV from measured ones on average, and mostly too deep, and localised holes were up to 0.8 eV too deep; formation energies were 0.5 eV off for Schottky and Frenkel pairs, nearly all in halides, and a like calculation of neutral oxygen vacancies was 0.8 eV off. All those tests but the oxygen vacancies' had VASP's energies for the supercells, and not our DFT code's. The cells weren't relaxed again in our DFT code, which would usually change the energies only slightly. A capture's relaxation and emission peak are more sensitive to that."}, "notes": ["Only the nearest neighbours are listed, so longer bonds may be left out.", "The remaining notes are on the crystal's structure and ground state.", "r²SCAN puts Cu's and Ag's filled d levels too high, so such a compound's gap is typically 0.8 to 1.5 eV too narrow, and can close."], "caution": "Some of these results are doubtful; see the notes after them.", "values": {"host_band_gap_eV": 1.31, "stable_charges": [0, -1], "further_charges_may_be_stable": true, "transition_levels": [{"charges": "0/-1", "above_valence_band_eV": 0.52, "below_conduction_band_eV": 0.79, "kind": "hole localised at the defect"}], "formation_energy_with_fermi_level_at_valence_band_top_eV": {"0": 1.16, "-1": 1.68}, "formation_energy_with_fermi_level_in_mid_gap_eV": 1.02, "growth_for_these_energies": {"chemical_potentials_from_elements_at_0_K_eV": {"Al": -7.91, "Ge": -4.7}, "in_equilibrium_with": ["the phases into which the crystal would decompose, in its place", "solid GeO₂ from the Materials Project", "solid AgAlO₂ from the Materials Project", "solid Ag₅GeO₄ from the Materials Project"]}, "unpaired_electrons": {"0": 1, "-1": 0}, "capture_of_a_carrier": {"charge_before": 0, "captures": "electron", "zero_phonon_line_eV": 0.79, "relaxation_energy_eV": 0.49, "mean_phonon_energy_meV": 48, "huang_rhys_factor": 10.2, "classical_barrier_to_nonradiative_capture_eV": 0.04, "emission_peak_if_radiative_eV": null, "emission_width_at_300_K_eV": null}}, "structure": {"cell": {"a": 4.655, "b": 6.985, "c": 10.569}, "sites": [["Ag", "4a", 0.0174, 0.1039, 0.2729], ["Ag", "4a", 0.0905, 0.1292, 0.6245], ["Ge", "4a", 0.019, 0.6319, 0.5646], ["O", "4a", 0.1516, 0.9154, 0.959], ["O", "4a", 0.1945, 0.6436, 0.7107], ["O", "4a", 0.2279, 0.3282, 0.9404]], "relaxed_in": "r²SCAN", "starting_structure": "a calculated one from the Materials Project"}, "ground_state": {"method": "r²SCAN", "program": "our DFT code", "energy_above_hull_meV_per_atom": 15, "magnetic_order": "none"}, "notes_on_the_results": {"notes": ["Charges from +1 to −1 were calculated, in a supercell of 96 atoms whose images lie 11.6 Å apart. There, at one mean-value k-point, away from Γ, VASP relaxed six defect structures with PBEsol, and then, with r²SCAN, the best at each charge that the defect held. A relaxation stops, often at its first step in the second functional, once it is predicted to gain under 4 meV more in the first or 8 meV in the second, and that gain is counted. One that runs out of steps may have up to 50 meV left. The size correction (after Kumagai and Oba) uses a static permittivity of 9.2 to 9.7 by axis, from our DFT code's perturbation theory with r²SCAN. That functional gives this crystal a direct gap of only 0.51 eV, so the permittivity is a rough one, from a coarse k-mesh that avoids the points of high symmetry.", "Aligned by the mean electrostatic potential, HSE06's valence-band top lies 0.71 eV below r²SCAN's, and its conduction-band bottom 0.19 eV above r²SCAN's, whose gap is 0.41 eV with the supercell's settings. Unless it is said below, a deep level stays put while those edges move, so its depth changes by that edge's shift.", "The formation energies and levels are from single points in our DFT code with r²SCAN, at the same k-point, on the structures that VASP relaxed: the perfect cell's and the defect's at a charge of −1, and also as the trapped hole distorts it. The elements' energies are our DFT code's too, as the chemical potentials are. The structures, the spins, the orbitals that decide which states count and the relaxation that follows a capture are VASP's. So are r²SCAN's own gap and band edges above.", "At the level (0/−1) the hole is localised on a single Ag (one with 3 O neighbours). Its energy is taken from the orbital that it empties, in the distorted cell with that orbital filled, since r²SCAN would spread it out, and moves with the valence-band top from r²SCAN to HSE06. It isn't known whether the defect can turn positive, since no starting structure put a second hole into the first one's distortion.", "At a charge of −1, it has 4 O at 1.73 to 1.78 Å, where Ge had 4 O at 1.73 to 1.79 Å. At a charge of 0 the defect has the localised hole. 54% of its orbital is on one Ag, with 14% on one O nearby. The Ag's 3 bonds to O, of 2.32 to 2.38 Å, shorten by between 0.10 and 0.14 Å.", "By these energies the crystal can't form from O₂ at 1000 K and 1 bar (−1.10 eV for O), so, of the growths that its competing phases allow, the one that needs the least of that gas is taken, whether or not it is the best. These energies put the crystal 15 meV per atom above its competing phases of other formulas, which is within the functional's error, so it is taken as level with them, which narrows the chemical potentials' range or fixes them.", "At a charge of 0 the defect can capture an electron from the conduction-band bottom, which frees 0.79 eV. The atoms then move, by 3.7 amu^½ Å in mass-weighted distance, and give 0.49 eV to phonons, so the emission peaks at 0.30 eV. Of that relaxation, 0.13 eV is the correction for the cell's size, mostly for the ions' polarisation beyond it. The motion and its forces are only those within the cell. By the forces that set off that motion, the phonons' mean energy is 48 meV, and so the Huang–Rhys factor is 10. That makes the band 0.36 eV wide at half its height in the cold, and 0.42 eV at 300 K. The two states' parabolas cross 0.04 eV up, which is the classical barrier to capture without light. Any error in HSE06's gap passes into these energies. Stiff modes rule the phonons' mean energy, so the Huang–Rhys factor is a lower bound. By these energies so much of what the capture frees goes to phonons that it would hardly give light, so its peak and width are only for information. In our tests in GaN, this method's emission peaks were 0.15 to 0.9 eV too low."]}, "run_times": {"this_property": ["Our DFT code, r²SCAN single point, 4 runs: from 24 s (24 atoms, 36 k-points) to 66 s (96 atoms, 1 k-point, charged cell) on 4 vCPUs, summing to 2.8 min.", "Our DFT code, HSE06 single point with band energies (24 atoms, 64 k-points, bands at 1 k-point): 2.7 min on 32 vCPUs (AMD EPYC).", "Our DFT code, r²SCAN single point with band energies, 2 runs (24 atoms, 64 k-points): 93 s (bands at 14 k-points) and 1.7 min (bands at 4 k-points) on 4 vCPUs (Intel Xeon).", "Our DFT code, r²SCAN DFPT permittivity and Born charges with their ground state (24 atoms, 30 k-points): 5.7 min on 16 vCPUs (AMD EPYC).", "Our DFT code, r²SCAN DFPT Γ-point phonons with their ground state (24 atoms, 30 k-points): 79 min on 16 vCPUs (AMD EPYC).", "pydefect, finite-size charge corrections, 12 runs: 2 to 4 s each on 4 vCPUs (AMD EPYC), summing to 28 s.", "Its runs, timed or not, include those on the perfect crystal, and any on an element, but not those behind its hull of competing phases."]}}